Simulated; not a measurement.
{"formula": "KZr(HPO4)(PO4)", "space_group": "P2/c", "property": "relaxed structure and formation energy", "method": {"name": "r²SCAN", "program": "dft", "known_error": "On oxides and halides in our tests, it missed measured formation enthalpies by 0.07 eV per atom and volumes by 1% on average. Its competing phases and elements may have used any of our builds. Put on one zero, their energies agreed within 0.13 meV per atom in nine of ten, but about one magnetic run in fifty ended in another state."}, "notes": ["A learned potential took the relaxation's first steps, and DFT finished it. No distortion of lower symmetry was looked for, except any that an order of spins or orbitals brings, so the crystal may be unstable against one.", "The hull is built from a list of measured and predicted phases of these elements, in the same method. Most of those were relaxed by a learned potential and then loosely by DFT, which in a few left the potential's cell as it was.", "In our tests the cohesive energies of 22 transition metals missed by 0.4 eV per atom on average, and a compound carries its elements' errors in proportion.", "A label such as K1 counts that element's sites, in the structure's order.", "Our list of phases has no other structure of this formula, so none was compared.", "The gap in r²SCAN is typically 20 to 30% too narrow, by our tests."], "structure": {"cell": {"a": 9.278, "b": 5.382, "c": 16.589, "beta": 114.28}, "sites": [["K", "2e", 0, 0.0244, 0.25], ["K", "2f", 0.5, 0.9381, 0.25], ["Zr", "4g", 0.2527, 0.2256, 0.4982], ["H", "4g", 0.2528, 0.4634, 0.2425], ["P", "4g", 0.1627, 0.2733, 0.111], ["P", "4g", 0.3347, 0.2747, 0.8847], ["O", "4g", 0.0126, 0.2408, 0.4098], ["O", "4g", 0.1942, 0.4925, 0.5698], ["O", "4g", 0.2263, 0.0418, 0.0839], ["O", "4g", 0.254, 0.296, 0.7846], ["O", "4g", 0.2548, 0.2913, 0.2142], ["O", "4g", 0.2639, 0.0554, 0.9161], ["O", "4g", 0.3126, 0.4857, 0.4285], ["O", "4g", 0.4874, 0.2223, 0.5865]], "relaxed_in": "r²SCAN", "before_relaxation": {"source": "a calculated one from the Materials Project", "space_group": "P2/c", "cell": {"a": 9.354, "b": 5.42, "c": 16.848, "beta": 114.32}, "sites": [["K", "2e", 0, 0.0386, 0.25], ["K", "2f", 0.5, 0.9434, 0.25], ["Zr", "4g", 0.2524, 0.2223, 0.4989], ["H", "4g", 0.2509, 0.4773, 0.2428], ["P", "4g", 0.1643, 0.2755, 0.1114], ["P", "4g", 0.3333, 0.2787, 0.8853], ["O", "4g", 0.0115, 0.2371, 0.4115], ["O", "4g", 0.1948, 0.4924, 0.5691], ["O", "4g", 0.2321, 0.0436, 0.0872], ["O", "4g", 0.253, 0.2949, 0.7856], ["O", "4g", 0.2525, 0.3012, 0.2135], ["O", "4g", 0.2631, 0.0607, 0.9173], ["O", "4g", 0.309, 0.4795, 0.4267], ["O", "4g", 0.4886, 0.228, 0.5856]]}}, "values": {"formation_energy_eV_per_atom": -2.656, "energy_above_hull_meV_per_atom": 5, "cohesive_energy_eV_per_atom": 5.61, "band_gap_eV": 5.0, "gap_is_direct": true, "least_direct_gap_eV": 5.0, "density_g_per_cm3": 2.83, "volume_Å3_per_atom": 14.52, "magnetic_order": "none", "dimensions_of_bonding": 3, "is_polar": false, "nearest_neighbours_Å": {"H–O": 1.04, "P–O": 1.52, "Zr–O": 2.03, "K–O": 2.78}, "neighbours": {"K1 and K2": "8 O at 2.78 to 3.03 Å", "Zr": "6 O (1 at 2.03, 3 at 2.07 and 2 at 2.11 Å) [ZrO₆ octahedron, angles 84 to 98°]", "H": "1 O at 1.04 Å, facing 1 O at 1.47 Å (O–H···O 178°)", "P1 and P2": "4 O at 1.52 to 1.57 Å", "O1, O3, O6 and O8": "1 P at 1.52 to 1.54 Å, 1 Zr at 2.07 to 2.11 Å (P–O–Zr 152 to 158°) and 1 K at 2.80 to 2.93 Å", "O2 and O7": "1 P at 1.52 to 1.54 Å and 1 Zr at 2.03 to 2.07 Å (P–O–Zr 166 to 168°)", "O4": "1 H at 1.47 Å (bonded to another atom), 1 P at 1.52 Å and 2 K at 2.78 and 2.86 Å", "O5": "1 H at 1.04 Å, 1 P at 1.57 Å and 2 K at 2.83 and 3.03 Å"}, "shortest_distances_of_other_pairs_Å": {"K–Zr": 3.95}, "lowest_mixture_of_other_formulas": [{"formula": "KZr2(PO4)3", "space_group": "R-3c", "share_of_atoms": 0.692, "formation_energy_eV_per_atom": -2.971, "structure_is_from": "the Materials Project"}, {"formula": "KH2PO4", "space_group": "Fdd2", "share_of_atoms": 0.308, "formation_energy_eV_per_atom": -1.964, "structure_is_from": "the Materials Project"}], "energy_above_that_mixture_meV_per_atom": 5}, "notes_on_the_results": {"notes": ["Through its 6 O, Zr shares corners with 6 P. Through its 4 O, each P shares corners with 3 Zr. That count leaves out K.", "The formation energy is relative to bcc K, ω-Zr (lower in r²SCAN than its usual form), H₂ molecules, black P (measured enthalpies usually start from red P or else from white P, which lies higher) and O₂ molecules.", "The relaxed crystal is itself among the listed phases, one from the Materials Project, and the Materials Project or the COD lists a sample in its space group.", "No moments survive from a start with parallel spins.", "The band gap is direct, at Γ. The valence bands are as high at the zone-boundary point k = (0.5, 0, 0), to within 0.01 eV. Here k is in the reciprocal axes of the conventional cell."]}, "run_times": {"relaxation_and_ground_state": ["The learned potential PET-MAD, first guess at the structure, which DFT may not use (52 atoms): 21 s on 4 vCPUs (AMD EPYC).", "r²SCAN single point, 2 runs (52 atoms): 17 s (12 k-points, spin-polarised) and 43 s (60 k-points) on 16 vCPUs.", "r²SCAN relaxation (52 atoms, 12 k-points, 7 steps): 16 s on 16 vCPUs (AMD EPYC).", "r²SCAN single point with band energies, 2 runs (52 atoms, 12 k-points): 21 s (bands at 21 k-points) and 27 s (bands at 43 k-points) on 16 vCPUs (AMD EPYC).", "Together these used 34 vCPU-minutes."]}}